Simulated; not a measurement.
{"formula": "As2S5", "space_group": "Fdd2", "property": "piezoelectric response", "method": {"name": "r²SCAN+rVV10, from the Berry phases and stresses of strained cells, the Born charges and the vibrations at Γ, at 0 K, with the response to a field in r²SCAN", "program": "dft", "known_error": "In our tests of r²SCAN on three crystals like wurtzite, d₃₃ was 2 to 20% from the measured one, and a soft crystal's coefficients, or those whose electrons' and atoms' parts largely cancel, can be much further off."}, "notes": ["The coefficients are the independent ones of one domain, in Voigt's notation, with x along a and y in the plane of a and b. e is for a held strain, and d for a free crystal.", "The remaining notes are on the crystal's structure and ground state.", "The gap in r²SCAN+rVV10 is typically 20 to 30% too narrow, by our tests."], "caution": "Some of these results are doubtful; see the notes after them.", "values": {"largest_longitudinal_e_C_per_m2": 0.17, "largest_longitudinal_d_pC_per_N": null, "largest_shear_d_pC_per_N": null, "size_of_hydrostatic_d_pC_per_N": 5.8, "largest_longitudinal_g_mV_m_per_N": null, "largest_thickness_coupling_k2_percent": 4.1, "largest_shear_thickness_coupling_k2_percent": null, "largest_clamped_film_e31f_C_per_m2": 0.26, "largest_harvesting_figure_GPa": 1.0, "e_C_per_m2": {"e15": -0.15, "e24": 0.15, "e31": -0.17, "e32": -0.01, "e33": 0.03}, "d_pC_per_N": null, "elastic_constants_GPa": {"C11": 15.6, "C12": 3.0, "C13": 5.9, "C22": 56.7, "C23": 3.5, "C33": 13.9, "C44": 2.1, "C55": 3.4, "C66": 16.7}}, "structure": {"cell": {"a": 10.82, "b": 22.8, "c": 6.249}, "sites": [["As", "16b", 0.0808, 0.0623, 0], ["S", "8a", 0, 0, 0.2463], ["S", "16b", 0.0248, 0.1501, 0.1467], ["S", "16b", 0.0815, 0.4423, 0.2496]], "relaxed_in": "r²SCAN+rVV10", "starting_structure": "a calculated one from the Open Quantum Materials Database"}, "ground_state": {"method": "r²SCAN+rVV10", "program": "dft", "energy_above_hull_meV_per_atom": 65, "magnetic_order": "none"}, "notes_on_the_results": {"notes": ["Strain coefficients, for a free crystal, as calculated but too unsure to count: d₁₅ = −44.5, d₂₄ = 71.1, d₃₁ = −14.0, d₃₂ = 0.0 and d₃₃ = 8.2 pC/N.", "The longitudinal e is largest in size along (x, y, z) = (0.83, 0.00, 0.56), at −0.17 C/m². Of that, +0.03 comes from the electrons with the atoms held, and −0.20 from the atoms' shifts, to which the vibration at 275 cm⁻¹ (83% S and 17% As, by kinetic energy) gives −0.11.", "A plate's most nearly longitudinal thickness vibration has a coupling k² of up to 4.1%, with the plate's normal along (x, y, z) = (0.80, 0.00, 0.61). Along it, the static permittivity with the cell held is 5.7, and the stiffness against stretching is 14 GPa. A shear thickness vibration's k² is too unsure to count as a result, since a small error in the forces would change it by more than a quarter.", "In a film that its substrate holds in the plane, the transverse coefficient e₃₁,f, which is the charge on its faces for a stretch in the plane, is up to 0.26 C/m² in size, with the film's normal along (x, y, z) = (0.41, 0.66, 0.62). With that normal, e₃₁,f is −0.26 C/m² for a stretch along (x, y, z) = (−0.53, 0.73, −0.42), against −0.01 for one across that. Of the −0.26, +0.31 comes from the electrons with the atoms held, and −0.57 from the atoms' shifts, to which the vibration at 334 cm⁻¹ (81% S and 19% As, by kinetic energy) gives −0.42. The harvesting figure e₃₁,f²/ε is up to 1.0 GPa, with the normal along (x, y, z) = (0.39, 0.52, 0.76), where e₃₁,f is 0.25 C/m² in size and the film's relative permittivity is 7.2.", "The strain coefficients d are too unsure to count one by one, since together they would change by more than a quarter with C₁₁, C₂₂, … C₆₆ each 1 GPa stiffer and the vibrations stiffer by their likely error. Most of that change comes from the elastic constants. So stiffened, the largest longitudinal d would be 15.2 pC/N, a plate's largest voltage coefficient g would be 276 mV m/N and the largest shear coefficient would be 31.1 pC/N. The hydrostatic coefficient, which is the polarisation that an equal pressure on all sides gives, is less sensitive, and is 5.8 pC/N in size. For a field along the polar axis, in whichever sense gives the larger result, the least of the three principal strain coefficients is −8.2 pC/N.", "Those oversensitive figures came out as follows: the shear k² 10.7%, the largest longitudinal d 29.1 pC/N, a plate's largest g 369.8 mV m/N and the largest shear coefficient 71.1 pC/N."]}, "run_times": {"this_property": ["r²SCAN+rVV10 finite-difference Γ-point phonons with their ground state (14 atoms, 48 k-points): 2.1 min on 16 vCPUs (AMD EPYC).", "r²SCAN DFPT permittivity and Born charges with their ground state (14 atoms, 48 k-points, further k-points of its own for the field's response): 19 s on 16 vCPUs (AMD EPYC).", "r²SCAN+rVV10 single point with Berry-phase polarisation, 7 runs (14 atoms, 4×4×4 k-mesh): 1.7 to 2.3 min each on 4 vCPUs (AMD EPYC), summing to 14 min.", "Together these used 94 vCPU-minutes."]}}